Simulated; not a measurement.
{"formula": "WP2", "space_group": "C2/m", "property": "Seebeck coefficient against doping and temperature", "of": {"carriers": "electrons"}, "method": {"name": "Boltzmann equation at a constant relaxation time, on HSE06's bands with spin–orbit coupling, as our own script fitted them to its levels and r²SCAN's", "program": "The DFT code and BoltzTraP2 26.3.1", "known_error": "In our tests on five undoped semimetals at 300 K, it had the wrong sign in two, and missed the measured coefficients by 8 to 79 μV/K, while it gave another, Fe₂VAl, a false gap of about 1 eV. In later tests with the DFT code on ScAs and WSi₂, whose bands overlap by over 1 eV, it had the right signs, and missed their small coefficients by up to 7 μV/K. Our only test on a doped crystal whose bands overlap by over 0.1 eV in r²SCAN was Cu₃SbSe₄, which is really a semiconductor, and there it missed measured coefficients by up to 370 μV/K."}, "notes": ["Each mass is that of one parabolic band with as many electrons and the same conductivity or Seebeck coefficient. Those are of the electrons alone, and count the undoped crystal's own among them.", "The values without an axis are for grains of all orientations side by side. In so low a symmetry the axes are the conductivity's principal ones, which are found anew at each doping and temperature.", "While one sign of carrier conducts, the coefficient depends on how the relaxation time changes with energy, and not on its length. The second set of values has scattering in proportion to the density of states, which in doped crystals missed measurements by more, nearly always falling short, and sometimes had the wrong sign. Among undoped semimetals it had the measured sign in CoSi, NbP, NbAs, TaAs and ScAs, but on r²SCAN's bands not in Fe₂VAl.", "Doping only moves the Fermi level in the static crystal's bands, which is crude at 10²¹ per cm³. Phonon drag and polarons are left out, and whether the crystal can be so doped or so heated isn't calculated.", "The remaining notes are on the crystal's structure and ground state.", "A real form can lie above another if it is made at high pressure or temperature. DFT can also misrank two forms, as r²SCAN puts rutile above anatase, and hcp Co above bcc."], "caution": "Some of these results are doubtful; see the notes after them.", "structure": {"cell": {"a": 8.483, "b": 3.19, "c": 7.476, "beta": 119.28}, "sites": [["W", "4i", 0.158, 0, 0.2067], ["P", "4i", 0.1385, 0, 0.5252], ["P", "4i", 0.4, 0, 0.0991]], "relaxed_in": "r²SCAN", "starting_structure": "a measured one from the Crystallography Open Database"}, "values": {"seebeck_coefficient_microvolt_per_K": null}, "ground_state": {"method": "r²SCAN", "program": "dft", "energy_above_hull_meV_per_atom": 36, "magnetic_order": "none"}, "notes_on_the_results": {"notes": ["The interpolation misses further points by about 16 meV, which is more than our check allows. So the figures are only a guide, and aren't counted as this crystal's values.", "The bands are r²SCAN's, corrected by a fit to HSE06's own levels at 76 k-points. Near the edges the fit misses a point that is left out of it by about 5 meV, on average.", "The bands have an overlap of 0.67 eV, against an overlap of 0.71 eV in r²SCAN with spin–orbit coupling. A narrow gap or an overlap can change much with the method, and these results with it.", "Within 0.3 eV of their bottom, the conduction bands have minima at a point near k = (0.98, 0.1, −0.08) (4 valleys). Here k is in the reciprocal axes of the conventional cell. Valleys with a barrier of under 15 meV between them count as one.", "BoltzTraP2 interpolated the bands from 667 k-points that symmetry leaves distinct, and misses further points in and around the overlap by about 16 meV.", "If the real crystal has a gap, even HSE06 may leave it too narrow or closed, since the structure was relaxed without one, which can move the bonds that set it.", "The undoped crystal's own electrons and holes change the coefficient by 10 μV/K or more up to 10²¹ per cm³ at 300 K, up to 10²¹ at 600 K and up to 10²¹ at 900 K, and the second set's often at heavier doping and lower temperature too. Those values, of which some even have their sign reversed, hang on the overlap, and on giving electrons and holes the same relaxation time.", "The undoped values hang on the overlap, and the coefficient above all on the assumption that electrons and holes have the same relaxation time. At 300, 600 and 900 K the two sets disagree even in its sign, so the bands alone don't settle it.", "The highest power factor is sought among the dopings of 10¹⁷ to 10²¹ per cm³ that give the coefficient the carriers' own sign, and leave the Fermi level within 0.5 eV of the overlap. At 300, 600 and 900 K it is still rising at one of those limits. At 300, 600 and 900 K its coefficient is under 100 μV/K in size, so the carriers' own conduction of heat would leave a poor thermoelectric.", "The remaining notes are on the crystal's structure and ground state.", "The crystal lies 36 meV per atom above another structure of this formula, one from our own calculations in space group P-6m2."]}, "run_times": {"this_property": ["r²SCAN+SOC single point with band energies, 8 runs (6 atoms, 675 k-points): from 12 s (bands at 31 k-points) to 19 s (bands at 152 k-points) on 16 vCPUs (AMD EPYC), summing to 2.2 min.", "Gaussian-process model of a hybrid's correction to the bands, 3 runs: 1 to 2 s each on 4 vCPUs (AMD EPYC), summing to 5 s.", "HSE06+SOC single point with band energies, 2 runs (6 atoms, 100 k-points, light settings): 28 s (bands at 20 k-points) and 41 s (bands at 25 k-points) on 16 vCPUs (AMD EPYC).", "BoltzTraP2, band interpolation and Boltzmann transport (6 atoms, 6 bands, 667 irreducible k-points): 9 s on 4 vCPUs (Intel Xeon).", "BoltzTraP2, band interpolation and search for valleys (6 atoms, 6 bands, 667 irreducible k-points): 10 s on 4 vCPUs (AMD EPYC).", "Together these used 55 vCPU-minutes."]}}